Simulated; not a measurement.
{"formula": "K4Zn2GeSi", "space_group": "Amm2", "property": "orbital make-up of the electronic states", "method": {"name": "r²SCAN, with Löwdin's projections of the states", "program": "our DFT code", "known_error": "In our tests on 61 crystals, our DFT code and VASP agreed within 0.05 eV on a centre and 1 point on a share nine times in ten, but another choice of orbitals often changes a share by 10 to 60% of itself, and typically moves a centre by 0.1 eV, or by 0.3 for an early metal's d and 0.7 for a metal's p."}, "notes": ["Our DFT code projects the states on free atoms' orbitals, made orthogonal by Löwdin's method, and our own script averages over energy, so counts and shares are approximate.", "A shell's centre is the mean energy of the middle 80% of its filled states, over all its element's atoms, and its marks are the means around their 10% and 90% points. Its count includes its share of the bonds, so a formally empty shell has one too.", "In our tests against measurement (in arXiv:1505.05245 and arXiv:2007.11150), r²SCAN put the d states of Zn and Cd 1.6 to 3.2 eV too high.", "Energies are from the valence-band top, and states are counted down to −17 eV. A shell may have gaps between its marks, so its centre is a mean and needn't be a level. Weight in a distant band can pull a mark far out, and the centre too.", "The shares of the highest filled and the lowest empty state are means over any states that are degenerate with them. Those within 0.3 eV can differ, since a flatter band nearby can outweigh that state."], "caution": "Some of these results are doubtful; see the notes after them.", "values": {"filled_shells": {"K 3p": {"electrons_per_atom": 6.0, "centre_eV": -15.35, "lower_mark_eV": -15.5, "upper_mark_eV": -15.2}, "Zn 3d": {"electrons_per_atom": 10.0, "centre_eV": -7.16, "lower_mark_eV": -7.5, "upper_mark_eV": -6.9}, "Ge 4s": {"electrons_per_atom": 1.7, "centre_eV": -7.65, "lower_mark_eV": -9.0, "upper_mark_eV": -3.8}, "Ge 4p": {"electrons_per_atom": 4.1, "centre_eV": -1.33, "lower_mark_eV": -3.5, "upper_mark_eV": -0.4}, "Si 3p": {"electrons_per_atom": 4.1, "centre_eV": -1.37, "lower_mark_eV": -3.6, "upper_mark_eV": -0.4}}, "shares_within_0.3_eV_of_the_valence_band_top_percent": {"Ge 4p": 43, "Si 3p": 40, "Zn 3d": 1, "the rest": 16}, "shares_within_0.3_eV_of_the_conduction_band_bottom_percent": {"Si 3p": 9, "Ge 4p": 9, "the rest": 82}, "shares_of_the_highest_filled_state_percent": {"Ge 4p": 45, "Si 3p": 44, "Zn 3d": 1, "the rest": 9}, "shares_of_the_lowest_empty_state_percent": {"Si 3p": 10, "Ge 4p": 9, "Ge 4s": 1, "the rest": 80}}, "structure": {"cell": {"a": 6.067, "b": 10.425, "c": 7.776}, "sites": [["K", "4d", 0, 0.1679, 0], ["K", "4e", 0.5, 0.1685, 0.2875], ["Zn", "4c", 0.2518, 0, 0.6459], ["Ge", "2a", 0, 0, 0.4079], ["Si", "2b", 0.5, 0, 0.878]], "relaxed_in": "r²SCAN", "starting_structure": "a calculated one from the Open Quantum Materials Database"}, "ground_state": {"method": "r²SCAN", "program": "our DFT code", "energy_above_hull_meV_per_atom": 0, "magnetic_order": "none"}, "notes_on_the_results": {"notes": ["The highest energy at which K 3p holds most of the states is −15.16 eV, and the next band begins 6.05 eV above that.", "The rest of the states lies in shells that aren't named, such as most elements' outer s, or in no orbital, as between the atoms. At the conduction-band bottom it is so large that the named shells are a poor description. Most metals' empty p shells aren't projected on, so their neighbours' counts and shares take in part of that weight.", "The remaining notes are on the crystal's structure and ground state.", "At its size, the gap in r²SCAN is typically 20 to 40% too narrow, by our tests, and can be under half the real one."]}, "run_times": {"this_property": ["Our DFT code, r²SCAN single point with density of states (8 atoms, 5×5×5 k-mesh, 9×9×9 k-mesh for the density of states): 32 s on 16 vCPUs (Intel Xeon)."]}}